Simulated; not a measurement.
{"formula": "BaAl2O4", "space_group": "P6_322", "property": "phonon spectrum", "method": {"name": "harmonic phonons by finite displacements in r²SCAN", "program": "Our DFT code for the forces and phonopy 4.13 for the interpolation, with our own scripts for the force constants and sums", "known_error": "In our tests of r²SCAN, 11 of 136 crystals with a measured structure had an imaginary mode, and in 7 crystals whose lowest mode was at 20i to 73i cm⁻¹, VASP's lay within 9 cm⁻¹ of it."}, "notes": ["The force constants are from frozen waves at 8 distinct wavevectors, on a superlattice that is at least 17 Å across.", "The LO–TO splitting is from Born charges and ε∞ found by perturbation theory in our DFT code with r²SCAN.", "The optical frequencies at Γ are without the shift of the longitudinal modes.", "The zone's boundary is listed only where a wave doubles the cell.", "The dispersion's lines are in the reciprocal axes of the conventional cell, and run from Γ up to the wave that doubles the primitive cell. A point with * is interpolated, which is least sure for the lowest branches, and can make a real mode imaginary. At ζ = 0 the longitudinal modes have their shift for that direction.", "A negative frequency is an imaginary one.", "The remaining notes are on the crystal's structure and ground state.", "The gap in r²SCAN is typically 20 to 30% too narrow, by our tests."], "caution": "Some of these results are doubtful; see the notes after them.", "structure": {"cell": {"a": 5.203, "c": 8.895}, "sites": [["Ba", "2b", 0, 0, 0.25], ["Al", "4f", "1/3", "2/3", 0.0541], ["O", "2c", "1/3", "2/3", 0.25], ["O", "6g", 0.6463, 0, 0]], "relaxed_in": "r²SCAN", "starting_structure": "a calculated one from the Materials Project"}, "values": {"has_imaginary_modes": true, "most_imaginary_frequency_cm-1": -62, "most_imaginary_at": "M", "highest_frequency_cm-1": 981, "optical_frequencies_at_gamma_cm-1": [62, 62, 76, 76, 80, 80, 107, 129, 129, 132, 221, 221, 278, 278, 302, 320, 354, 354, 402, 413, 416, 416, 429, 429, 451, 565, 578, 639, 639, 643, 643, 807, 842, 842, 842, 842, 860, 923, 971], "highest_longitudinal_frequency_at_gamma_cm-1": 981, "frequencies_at_zone_boundary_cm-1": {"M": [-62, 71, 74, 76, 85, 91, 92, 103, 132, 147, 167, 185, 197, 213, 249, 255, 270, 275, 297, 330, 362, 363, 373, 381, 399, 407, 451, 512, 523, 600, 614, 644, 675, 705, 837, 838, 839, 847, 886, 890, 940, 955], "A": [-47, -47, 48, 48, 66, 66, 110, 110, 113, 113, 139, 139, 185, 185, 209, 209, 325, 325, 327, 327, 385, 385, 416, 416, 430, 430, 466, 466, 568, 568, 641, 641, 641, 641, 842, 842, 842, 842, 850, 850, 976, 976], "L": [42, 42, 75, 75, 86, 86, 94, 94, 134, 134, 158, 158, 221, 221, 247, 247, 292, 292, 323, 323, 331, 331, 368, 368, 423, 423, 471, 471, 567, 567, 633, 633, 688, 688, 838, 838, 844, 844, 884, 884, 950, 950]}, "dispersion_cm-1": {"(ζ, 0, 0)": {"ζ = 0": [0, 0, 0, 62, 76, 76, 80, 80, 80, 107, 129, 132, 169, 221, 221, 278, 278, 302, 320, 354, 359, 402, 413, 415, 429, 429, 446, 451, 565, 578, 639, 643, 643, 674, 807, 842, 842, 842, 860, 923, 926, 971], "ζ = 1/4*": [-32, 54, 61, 78, 78, 82, 108, 109, 114, 119, 133, 152, 176, 212, 228, 244, 283, 315, 334, 341, 347, 374, 389, 393, 413, 415, 450, 491, 542, 587, 626, 648, 661, 691, 821, 840, 841, 846, 865, 914, 929, 966], "ζ = 1/2": [-62, 71, 74, 76, 85, 91, 92, 103, 132, 147, 167, 185, 197, 213, 249, 255, 270, 275, 297, 330, 362, 363, 373, 381, 399, 407, 451, 512, 523, 600, 614, 644, 675, 705, 837, 838, 839, 847, 886, 890, 940, 955]}, "(ζ, ζ, 0)": {"ζ = 0": [0, 0, 0, 62, 76, 76, 80, 80, 80, 107, 129, 132, 169, 221, 221, 278, 278, 302, 320, 354, 359, 402, 413, 415, 429, 429, 446, 451, 565, 578, 639, 643, 643, 674, 807, 842, 842, 842, 860, 923, 926, 971], "ζ = 1/3": [-58, 70, 76, 76, 90, 90, 96, 105, 105, 171, 171, 194, 204, 227, 227, 235, 253, 253, 304, 348, 364, 364, 371, 388, 388, 403, 483, 483, 561, 561, 615, 615, 692, 730, 837, 838, 843, 843, 884, 884, 947, 947], "ζ = 1/2": [-62, 71, 74, 76, 85, 91, 92, 103, 132, 147, 167, 185, 197, 213, 249, 255, 270, 275, 297, 330, 362, 363, 373, 381, 399, 407, 451, 512, 523, 600, 614, 644, 675, 705, 837, 838, 839, 847, 886, 890, 940, 955]}, "(0, 0, ζ)": {"ζ = 0": [0, 0, 0, 62, 62, 76, 76, 80, 80, 129, 129, 132, 168, 221, 221, 278, 278, 302, 320, 354, 354, 413, 415, 415, 429, 429, 451, 472, 565, 578, 639, 639, 643, 643, 839, 842, 842, 842, 842, 860, 971, 981], "ζ = 1/4*": [-51, 26, 34, 41, 66, 66, 82, 99, 114, 128, 131, 139, 172, 177, 226, 259, 287, 304, 344, 349, 354, 405, 411, 423, 424, 432, 456, 471, 566, 574, 639, 640, 642, 643, 842, 842, 842, 842, 842, 857, 973, 980], "ζ = 1/3*": [-56, 16, 34, 45, 60, 80, 84, 105, 116, 124, 133, 154, 158, 184, 214, 242, 300, 312, 339, 343, 365, 400, 412, 421, 426, 432, 460, 470, 566, 572, 640, 640, 642, 642, 842, 842, 842, 842, 844, 855, 974, 979], "ζ = 1/2": [-47, -47, 48, 48, 66, 66, 110, 110, 113, 113, 139, 139, 185, 185, 209, 209, 325, 325, 327, 327, 385, 385, 416, 416, 430, 430, 466, 466, 568, 568, 641, 641, 641, 641, 842, 842, 842, 842, 850, 850, 976, 976]}}, "density_of_states": {"bin_width_cm-1": 50, "percent_of_modes": [1, 14, 7, 7, 5, 5, 8, 8, 5, 4, 2, 3, 5, 3, 1, 0, 10, 4, 2, 3], "percent_imaginary": 1.7}, "mean_frequency_cm-1": null, "zero_point_energy_meV_per_atom": null, "vibrational_entropy_J_per_K_mol_atoms": null, "isochoric_heat_capacity_J_per_K_mol_atoms": null}, "ground_state": {"method": "r²SCAN", "program": "our DFT code", "energy_above_hull_meV_per_atom": 0, "magnetic_order": "none"}, "notes_on_the_results": {"notes": ["There are imaginary modes at 4 of the 8 wavevectors that were calculated. The lowest calculated mode is 62i cm⁻¹ at M. It has 92% of its kinetic energy on O. O moves furthest. So the crystal would distort at 0 K, unless zero-point motion prevents it. Heat can make such a structure stable, which harmonic phonons can't show.", "The sums over the modes don't count as values, since they need every mode to be real. With every imaginary mode, which is 1.7% of all, taken as a real one of the same size, the sums over the zone give a mean frequency of 412 cm⁻¹, a zero-point energy of 76.7 meV per atom, and at 298 K an entropy of 20.7 and a heat capacity of 17.6 J/(K·mol of atoms). The lowest gap in the spectrum runs from 432 to 446 cm⁻¹."]}, "run_times": {"this_property": ["Our DFT code, r²SCAN single point (14 atoms, 144 k-points): 43 s on 4 vCPUs (Intel Xeon).", "Our DFT code, r²SCAN single point, 74 runs: from 11 s (14 atoms, 144 k-points) to 2.0 min (84 atoms, 24 k-points) on 16 vCPUs (Intel Xeon), summing to 53 min.", "Our DFT code, r²SCAN DFPT permittivity and Born charges with their ground state (14 atoms, 75 k-points, further k-points of its own for the field's response): 9 s on 16 vCPUs (AMD EPYC).", "phonopy, phonon spectrum and thermal properties from given force constants (14 atoms): 7 s on 4 vCPUs (Intel Xeon).", "phonopy, phonon density of states from given force constants (14 atoms): 4 s on 4 vCPUs (Intel Xeon).", "phonopy, phonon dispersion from given force constants (14 atoms): 2 s on 4 vCPUs (Intel Xeon).", "Together these used 14 vCPU-hours."]}}